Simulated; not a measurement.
{"formula": "BiCu(PO4)2", "space_group": "P2_1/m", "property": "relaxed structure and formation energy", "method": {"name": "r²SCAN+U (U = 3 eV on Cu)", "program": "dft", "known_error": "On oxides, oxysalts and halides of mono- and divalent Cu in our tests, each left out of the fit of its elements' energies, it missed measured formation enthalpies by 0.02 eV per atom on average. Its competing phases and elements may have used any of our builds. Put on one zero, their energies agreed within 0.13 meV per atom in nine of ten, but about one magnetic run in fifty ended in another state."}, "notes": ["The values with spin–orbit coupling rest on a further run, with no atom moved and the spins started along c. All the others leave it out. In our tests on four compounds of Pb, formation energies lay 0.12 eV per atom below measured enthalpies on average without the coupling, and 0.03 below with it.", "The hull is built from a list of measured and predicted phases of these elements, in the same method. Most of those were relaxed by a learned potential and then loosely by DFT, which in a few left the potential's cell as it was.", "The energies of the metals with a U, and of O₂, F₂ and Cl₂, each have a shift that is fitted to measured formation enthalpies.", "The states at the Fermi level are averaged over about 0.1 eV.", "A label such as P1 counts that element's sites, in the structure's order.", "Our list of phases has no other structure of this formula, so none was compared.", "r²SCAN+U can choose the wrong magnetic order, or give one to a crystal that really has none."], "caution": "Some of these results are doubtful; see the notes after them.", "values": {"formation_energy_eV_per_atom": -1.867, "energy_above_hull_meV_per_atom": 105, "band_gap_eV": 0.0, "states_at_fermi_level_per_eV_per_atom": 0.17, "unenhanced_sommerfeld_coefficient_mJ_per_K2_per_mol_of_atoms": 0.39, "density_g_per_cm3": 4.98, "volume_Å3_per_atom": 12.86, "magnetic_order": "antiferromagnetic", "kind_of_order_is_decided_in_this_method": true, "net_moment_μB_per_formula_unit": 0.0, "formation_energy_with_spin_orbit_eV_per_atom": -1.823, "band_gap_with_spin_orbit_eV": 0.0, "states_at_fermi_level_with_spin_orbit_per_eV_per_atom": 0.16, "dimensions_of_bonding": 3, "is_polar": false, "nearest_neighbours_Å": {"P–O": 1.51, "Cu–O": 1.88, "Bi–O": 2.18}, "neighbours": {"Bi": "6 O at 2.18 to 2.31 Å", "Cu": "6 O (4 at 1.88 to 2.07 and 2 at 2.63 Å)", "P1 and P2": "4 O at 1.51 to 1.57 Å", "O1 and O3": "1 P at 1.51 to 1.52 Å and 1 Cu at 1.88 to 1.90 Å (P–O–Cu 128 to 130°)", "O2 and O4": "1 P at 1.53 to 1.54 Å and 1 Bi at 2.18 to 2.27 Å (P–O–Bi 122 to 133°)", "O5": "1 P at 1.55 Å, 1 Bi at 2.23 Å (P–O–Bi 123°) and 1 Cu at 2.63 Å", "O6": "1 P at 1.57 Å, 1 Cu at 2.07 Å and 1 Bi at 2.31 Å"}, "shortest_distances_of_other_pairs_Å": {"Bi–Cu": 3.91}, "lowest_mixture_of_other_formulas": [{"formula": "BiPO4", "space_group": "P2_1/c", "share_of_atoms": 0.5, "formation_energy_eV_per_atom": -2.187, "structure_is_from": "the Materials Project"}, {"formula": "Cu2P2O7", "space_group": "C2/c", "share_of_atoms": 0.458, "formation_energy_eV_per_atom": -1.918, "structure_is_from": "the Materials Project"}, {"formula": "O2", "share_of_atoms": 0.042}], "energy_above_that_mixture_meV_per_atom": 105}, "structure": {"cell": {"a": 4.934, "b": 6.313, "c": 9.976, "beta": 96.77}, "sites": [["Bi", "2e", 0.098, 0.25, 0.2994], ["Cu", "2e", 0.3483, 0.25, 0.7981], ["P", "2e", 0.6053, 0.25, 0.095], ["P", "2e", 0.8306, 0.25, 0.5924], ["O", "2e", 0.1396, 0.25, 0.6256], ["O", "2e", 0.3033, 0.25, 0.1174], ["O", "2e", 0.6243, 0.25, 0.9448], ["O", "2e", 0.7638, 0.25, 0.438], ["O", "4f", 0.3061, 0.5601, 0.3437], ["O", "4f", 0.2343, 0.5596, 0.8317]], "relaxed_in": "r²SCAN+U (U = 3 eV on Cu)", "before_relaxation": {"source": "a calculated one from the Materials Project", "space_group": "P2_1/m", "cell": {"a": 5.4, "b": 6.287, "c": 10.356, "beta": 96.28}, "sites": [["Bi", "2e", 0.0554, 0.25, 0.2869], ["Cu", "2e", 0.343, 0.25, 0.816], ["P", "2e", 0.555, 0.25, 0.0952], ["P", "2e", 0.8634, 0.25, 0.6119], ["O", "2e", 0.1524, 0.25, 0.6519], ["O", "2e", 0.2755, 0.25, 0.1039], ["O", "2e", 0.6048, 0.25, 0.9503], ["O", "2e", 0.825, 0.25, 0.4624], ["O", "4f", 0.2637, 0.5552, 0.33], ["O", "4f", 0.2956, 0.5588, 0.8309]]}}, "notes_on_the_results": {"notes": ["DFT reaches this structure both by itself and after a learned potential has taken the relaxation's first steps. No distortion of lower symmetry was looked for, except any that an order of spins or orbitals brings, so the crystal may be unstable against one.", "Through its 6 O, Bi shares an edge with 1 P, and corners with 4 Cu and 4 P. Through its 6 O, Cu shares an edge with 1 P, and corners with 4 Bi and 4 P. Through its 4 O, P1 shares an edge with 1 Bi, and corners with 1 Bi and 3 Cu. Through its 4 O, P2 shares an edge with 1 Cu, and corners with 3 Bi and 1 Cu.", "The formation energy is relative to rhombohedral Bi, Cu's fitted energy, black P (measured enthalpies usually start from red P or else from white P, which lies higher) and O₂'s fitted energy.", "Occupations of the d shells' natural orbitals, out of 1 for each spin, with U = 3 eV on Cu: Cu, majority 0.99 × 4, 0.98 and minority 1.00 × 2, 0.99 × 2, 0.27.", "The electrons with a U may settle in several states, and this is the lowest that a search found in this cell.", "Its Fermi level lies about 0.5 eV below a gap of about 1.4 eV, with 4 holes between them for every 48 atoms.", "The crystal comes out as a metal with its U, which suits insulators: a U favours moments, and an order of charges or orbitals that would open a gap can be missed."]}, "run_times": {"relaxation_and_ground_state": ["The learned potential PET-MAD, first guess at the structure, which DFT may not use (24 atoms): 18 s on 4 vCPUs (AMD EPYC).", "r²SCAN+U single point, 5 runs (24 atoms): from 18 s (72 k-points, light settings) to 40 s (30 k-points, spin-polarised) on 4 vCPUs (Intel Xeon), summing to 2.7 min.", "r²SCAN+U single point, 23 runs (spin-polarised): from 11 s (48 atoms, 12 k-points, light settings) to 2.6 min (48 atoms, 36 k-points, light settings) on 16 vCPUs, summing to 14 min.", "r²SCAN+U search for the lowest filling of the orbitals, 2 runs (24 atoms, 8 k-points, spin-polarised, light settings): 22 to 33 s each on 4 vCPUs (Intel Xeon).", "r²SCAN+U search for the lowest filling of the orbitals (48 atoms, 9 k-points, spin-polarised, light settings): 16 s on 16 vCPUs (Intel Xeon).", "r²SCAN+U relaxation, 6 runs (24 atoms, spin-polarised): from 32 s (48 k-points, 2 steps) to 6.9 min (108 k-points, 14 steps) on 16 vCPUs, summing to 12 min.", "r²SCAN+U single point with band energies (48 atoms, 160 k-points, bands at 124 k-points, spin-polarised): 2.3 min on 16 vCPUs (Intel Xeon).", "r²SCAN+U single point with density of states (48 atoms, 45 k-points, 360-point k-mesh for the density of states, spin-polarised): 2.6 min on 16 vCPUs (Intel Xeon).", "r²SCAN+U+SOC single point with density of states (48 atoms, 45 k-points, 360-point k-mesh for the density of states): 12 min on 16 vCPUs (Intel Xeon).", "Together these used 12 vCPU-hours."]}}